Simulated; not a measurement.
{"formula": "HgCd2Se3", "space_group": "Cc", "property": "point defect", "of": {"defect": "Se on Hg's site"}, "method": {"name": "r²SCAN+rVV10 supercell at one k-point, searched from several starting structures in PBEsol, corrected for its size, and set against HSE06's band edges", "program": "VASP 6.6.1, with our DFT code for the band edges and the permittivity, and pydefect 0.10.1 for the correction", "known_error": "This sort of defect wasn't checked systematically, but donors' levels deeper than 0.1 eV were 0.4 eV from measured ones on average, and anion vacancies' 0.6 eV; formation energies were 0.5 eV off for Schottky and Frenkel pairs, nearly all in halides, and a like calculation of neutral oxygen vacancies was 0.8 eV off."}, "notes": ["The remaining notes are on the crystal's structure and ground state.", "With spin–orbit coupling a gap in r²SCAN+rVV10 is usually too narrow, so it needn't be nearer the real one than the gap without."], "caution": "Some of these results are doubtful; see the notes after them.", "values": {"host_band_gap_eV": 0.94, "stable_charges": [2, 1, 0], "further_charges_may_be_stable": true, "transition_levels": [{"charges": "+2/+1", "above_valence_band_eV": 0.12, "below_conduction_band_eV": 0.81}, {"charges": "+1/0", "above_valence_band_eV": 0.34, "below_conduction_band_eV": 0.59}], "formation_energy_with_fermi_level_at_valence_band_top_eV": {"+2": 1.02, "+1": 1.14, "0": 1.49}, "formation_energy_with_fermi_level_in_mid_gap_eV": 1.49, "growth_for_these_energies": {"favours_the_defect": "most", "chemical_potentials_from_elements_at_0_K_eV": {"Se": 0.0, "Hg": -0.51}, "in_equilibrium_with": ["the phases into which the crystal would decompose, in its place", "elemental Se", "solid CdSe from the Materials Project"]}, "opposite_growth": {"chemical_potentials_from_elements_at_0_K_eV": {"Se": -0.51, "Hg": 0.0}, "in_equilibrium_with": ["the phases into which the crystal would decompose, in its place", "elemental Hg", "solid CdSe from the Materials Project"], "adds_to_formation_energy_eV": 1.01}, "unpaired_electrons": {"+2": 0, "+1": 1, "0": 0}, "capture_of_a_carrier": {"charge_before": 1, "captures": "electron", "zero_phonon_line_eV": 0.59, "relaxation_energy_eV": 0.48, "mean_phonon_energy_meV": 18, "huang_rhys_factor": 26.9, "classical_barrier_to_nonradiative_capture_eV": 0.01, "emission_peak_if_radiative_eV": null, "emission_width_at_300_K_eV": null}}, "structure": {"cell": {"a": 7.488, "b": 12.97, "c": 7.495, "beta": 109.52}, "sites": [["Hg", "4a", 0, 0.0839, 0], ["Cd", "4a", 0.0005, 0.25, 0.5007], ["Cd", "4a", 0.4986, 0.083, 0.5007], ["Se", "4a", 0.3732, 0.4159, 0.1234], ["Se", "4a", 0.3744, 0.2486, 0.627], ["Se", "4a", 0.3773, 0.0836, 0.127]], "relaxed_in": "r²SCAN+rVV10", "starting_structure": "a calculated one from the Alexandria database"}, "ground_state": {"method": "r²SCAN+rVV10", "program": "our DFT code", "energy_above_hull_meV_per_atom": 12, "magnetic_order": "none"}, "notes_on_the_results": {"notes": ["Charges from +4 to 0 were calculated, in a supercell of 48 atoms whose images lie 11.4 Å apart. There, at one mean-value k-point, away from Γ, VASP relaxed 15 defect structures with PBEsol, and then, with r²SCAN+rVV10, the best at each charge that the defect held. A relaxation stops, often at its first step in the second functional, once it is predicted to gain under 4 meV more in the first or 8 meV in the second, and that gain is counted. One that runs out of steps may have up to 50 meV left. The size correction (after Kumagai and Oba) uses a static permittivity of 12.6 to 13.7 by axis, from our DFT code's perturbation theory with r²SCAN. That functional gives this crystal a direct gap of only 0.48 eV, so the permittivity is a rough one, from a coarse k-mesh that avoids the points of high symmetry.", "Aligned by the mean electrostatic potential, HSE06's valence-band top lies 0.25 eV below r²SCAN+rVV10's, and its conduction-band bottom 0.26 eV above r²SCAN+rVV10's, whose gap is 0.42 eV with the supercell's settings. These values leave out spin–orbit coupling, which narrows the ground state's gap by 0.10 eV. Unless it is said below, a deep level stays put while those edges move, so its depth changes by that edge's shift.", "At a charge of +2, it has 4 Se at 2.51 to 2.67 Å, where Hg had 4 Se at 2.66 Å. At a charge of +1, with one unpaired electron and 78% of the atoms' spin on two Se, it has 4 Se at 2.54 to 3.09 Å, where Hg had 4 Se at 2.66 Å, and lies 0.6 Å off the site. At a charge of 0, it has 3 Se at 2.57 to 2.59 Å, where Hg had 4 Se at 2.66 Å (of which 1 Se is now 3.37 Å away), and lies 0.9 Å off the site.", "These energies put the crystal 12 meV per atom above its competing phases of other formulas, which is within the functional's error, so it is taken as level with them, which narrows the chemical potentials' range or fixes them.", "At a charge of +1 the defect can capture an electron from the conduction-band bottom, which frees 0.59 eV. The atoms then move, by 5.2 amu^½ Å in mass-weighted distance, and give 0.48 eV to phonons, so the emission peaks at 0.11 eV. Of that relaxation, 0.10 eV is the correction for the cell's size, mostly for the ions' polarisation beyond it. The motion and its forces are only those within the cell. By the forces that set off that motion, the phonons' mean energy is 18 meV, and so the Huang–Rhys factor is 27. That makes the band 0.22 eV wide at half its height in the cold, and 0.38 eV at 300 K. The two states' parabolas cross 0.01 eV up, which is the classical barrier to capture without light. Any error in HSE06's gap passes into these energies. Stiff modes rule the phonons' mean energy, so the Huang–Rhys factor is a lower bound. By these energies so much of what the capture frees goes to phonons that it would hardly give light, so its peak and width are only for information. In our tests in GaN, this method's emission peaks were 0.15 to 0.9 eV too low.", "No run was made at a negative charge, since the search stops where PBEsol shows no level of the defect's own for more electrons, so such a state isn't ruled out. That near the valence-band top, and at so high a charge, (+2/+1) may not lie in the gap at all, given the error of the correction for the cell's size.", "The level (+2/+1) lies inside r²SCAN's own valence band, and would leave the gap if it moved with that edge to HSE06's. The charge +1 is stable by only 0.11 eV, which is within this method's error, so it may not be stable at all. Places off the site weren't searched at a charge of +4, and so small an ion may lie lower at one. Only the nearest neighbours are listed, so longer bonds may be left out.", "The remaining notes are on the crystal's structure and ground state.", "In r²SCAN+rVV10, a gap as narrow as this crystal's is often half the real one, or less."]}, "run_times": {"this_property": ["Our DFT code, r²SCAN single point, 2 runs (12 atoms): 16 s (3×3×3 k-mesh) and 46 s (5×5×5 k-mesh) on 4 vCPUs (AMD EPYC).", "Our DFT code, r²SCAN single point with band energies (12 atoms, 84 k-points, bands at 136 k-points): 34 s on 16 vCPUs (AMD EPYC).", "Our DFT code, r²SCAN single point with band energies, 2 runs (12 atoms): 28 s (63 k-points, bands at 4 k-points) and 34 s (84 k-points, bands at 5 k-points) on 4 vCPUs (AMD EPYC).", "Our DFT code, HSE06 single point (12 atoms, 60 k-points): 2.1 min on 32 vCPUs (AMD EPYC).", "Our DFT code, r²SCAN DFPT permittivity and Born charges with their ground state (12 atoms, 3×3×3 k-mesh): 4.6 min on 16 vCPUs (AMD EPYC).", "Our DFT code, r²SCAN DFPT Γ-point phonons with their ground state (12 atoms, 3×3×3 k-mesh): 34 min on 16 vCPUs (AMD EPYC).", "pydefect, finite-size charge corrections, 14 runs: 2 to 3 s each on 4 vCPUs, summing to 30 s.", "Its runs, timed or not, include those on the perfect crystal, and any on an element, but not those behind its hull of competing phases."]}}